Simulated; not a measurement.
{"formula": "Cu2Pd3O8", "space_group": "C2/m", "property": "relaxed structure and formation energy", "method": {"name": "r²SCAN", "program": "dft", "known_error": "On oxides and halides in our tests, it missed measured formation enthalpies by 0.07 eV per atom and volumes by 1% on average. Its competing phases and elements may have used any of our builds. Put on one zero, their energies agreed within 0.13 meV per atom in nine of ten, but about one magnetic run in fifty ended in another state."}, "notes": ["A learned potential took the relaxation's first steps, and DFT finished it. No distortion of lower symmetry was looked for, except any that an order of spins or orbitals brings, so the crystal may be unstable against one.", "The hull is built from a list of measured and predicted phases of these elements, in the same method. Most of those were relaxed by a learned potential and then loosely by DFT, which in a few left the potential's cell as it was.", "In our tests the cohesive energies of 22 transition metals missed by 0.4 eV per atom on average, and a compound carries its elements' errors in proportion.", "A label such as Pd1 counts that element's sites, in the structure's order.", "The formation energy is relative to fcc Cu, fcc Pd (ferromagnetic in r²SCAN, unlike the real metal; the moments lower that metal by about 10 meV per Pd atom) and O₂ molecules.", "Our list of phases has no other structure of this formula, so none was compared.", "r²SCAN binds monovalent Cu in oxides too weakly against divalent Cu and the metal, by about 0.1 eV for each Cu atom in our test against measurement. So it makes Cu₂O unstable against CuO and Cu, though the real one is stable.", "r²SCAN can choose the wrong magnetic order, or give one to a crystal that really has none."], "caution": "Some of these results are doubtful; see the notes after them.", "structure": {"cell": {"a": 9.577, "b": 5.848, "c": 5.211, "beta": 100.85}, "sites": [["Cu", "4i", 0.2874, 0, 0.9378], ["Pd", "2a", 0, 0, 0], ["Pd", "4h", 0, 0.2531, 0.5], ["O", "4i", 0.1083, 0, 0.3631], ["O", "4i", 0.3927, 0, 0.6281], ["O", "8j", 0.1267, 0.2303, 0.86]], "relaxed_in": "r²SCAN", "before_relaxation": {"source": "a calculated one from the Alexandria database", "space_group": "C2/m", "cell": {"a": 9.667, "b": 5.965, "c": 5.295, "beta": 100.73}, "sites": [["Cu", "4i", 0.2939, 0, 0.9334], ["Pd", "2a", 0, 0, 0], ["Pd", "4h", 0, 0.2531, 0.5], ["O", "4i", 0.1074, 0, 0.3638], ["O", "4i", 0.39, 0, 0.6245], ["O", "8j", 0.1283, 0.2304, 0.8605]]}}, "values": {"formation_energy_eV_per_atom": -0.518, "energy_above_hull_meV_per_atom": 45, "cohesive_energy_eV_per_atom": 3.81, "band_gap_eV": 0.33, "gap_is_direct": false, "least_direct_gap_eV": 0.51, "density_g_per_cm3": 6.65, "volume_Å3_per_atom": 11.02, "magnetic_order": "antiferromagnetic", "kind_of_order_is_decided_in_this_method": true, "net_moment_μB_per_formula_unit": 0.0, "dimensions_of_bonding": 3, "is_polar": false, "nearest_neighbours_Å": {"Pd–O": 1.96, "Cu–O": 1.99}, "neighbours": {"Cu": "5 O (2 at 1.99, 2 at 2.03 and 1 at 2.06 Å) [CuO₅ square pyramid]", "Pd1": "6 O (2 at 1.98 and 4 at 2.04 Å) [PdO₆ octahedron, angles 83 to 97°]", "Pd2": "6 O (2 at 1.96, 2 at 2.01 and 2 at 2.04 Å) [PdO₆ octahedron, angles 83 to 96°]", "O1": "3 Pd (1 at 1.98 and 2 at 2.01 Å)", "O2": "2 Pd at 1.96 Å and 1 Cu at 2.06 Å", "O3": "2 Cu at 1.99 and 2.03 Å and 2 Pd at 2.04 Å"}, "shortest_distances_of_other_pairs_Å": {"Cu–Pd": 2.83, "Pd–Pd": 2.89, "Cu–Cu": 3.11}, "lowest_mixture_of_other_formulas": [{"formula": "CuPd3O6", "space_group": "Cmmm", "share_of_atoms": 0.769, "formation_energy_eV_per_atom": -0.573, "structure_is_from": "OQMD"}, {"formula": "Cu3O4", "space_group": "P2_1/c", "share_of_atoms": 0.179, "formation_energy_eV_per_atom": -0.668, "structure_is_by_analogy": true}, {"formula": "O2", "space_group": "C2/m", "share_of_atoms": 0.051, "formation_energy_eV_per_atom": -0.028, "structure_is_from": "the Materials Project"}], "energy_above_that_mixture_meV_per_atom": 45}, "notes_on_the_results": {"notes": ["Through its 5 O, Cu shares edges with 2 Cu and 1 Pd, and corners with 8 Pd. Through its 6 O, Pd1 shares edges with 2 Cu and 4 Pd, and corners with 4 Cu. Through its 6 O, Pd2 shares edges with 4 Pd, and corners with 6 Cu.", "The relaxed crystal is itself among the listed phases, one from Alexandria.", "The band gap is indirect, from the zone-boundary point k = (1, 0, 0) to a point near k = (0.1, 0.56, 0.21). The least direct gap lies at a point near k = (0.65, 0.43, −0.06). Here k is in the reciprocal axes of the conventional cell.", "Without a U, the gap in r²SCAN of a compound with moments on an open d shell can be several times too narrow."]}, "run_times": {"relaxation_and_ground_state": ["The learned potential PET-MAD, first guess at the structure, which DFT may not use (13 atoms): 14 s on 4 vCPUs (AMD EPYC).", "r²SCAN single point, 2 runs (13 atoms): 11 s (64 k-points, spin-polarised) and 11 s (216 k-points, light settings) on 4 vCPUs (AMD EPYC).", "r²SCAN single point, 15 runs (spin-polarised): from 8 s (13 atoms, 216 k-points, light settings) to 29 s (26 atoms, 126 k-points, light settings) on 16 vCPUs (AMD EPYC), summing to 3.8 min.", "r²SCAN relaxation, 2 runs (13 atoms, spin-polarised): 16 s (135 k-points, 6 steps) and 28 s (288 k-points, 7 steps) on 16 vCPUs (AMD EPYC).", "r²SCAN single point with band energies, 3 runs (13 atoms, 288 k-points, spin-polarised): from 17 s (bands at 15 k-points) to 41 s (bands at 259 k-points) on 16 vCPUs (AMD EPYC), summing to 80 s.", "Together these used 95 vCPU-minutes."]}}